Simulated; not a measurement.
{"formula": "YIr2P2", "space_group": "P4/nmm", "property": "relaxed structure and formation energy", "method": {"name": "r²SCAN", "program": "our DFT code", "known_error": "On compounds other than oxides and halides in our tests, it missed measured formation enthalpies by 0.06 eV per atom and volumes by 1.6% on average. Its competing phases and elements may have used any of our builds. Put on one zero, their energies agreed within 0.13 meV per atom in nine of ten, but about one magnetic run in fifty ended in another state."}, "notes": ["A learned potential took the relaxation's first steps, and DFT finished it. No distortion of lower symmetry was looked for, except any that an order of spins or orbitals brings, so the crystal may be unstable against one.", "The values with spin–orbit coupling rest on a further run, with no atom moved. All the others leave it out. In our tests on six compounds, our DFT code and VASP differed by 0.01 eV per atom on average in the coupling's effect on the formation energy.", "The hull is built from a list of measured and predicted phases of these elements, in the same method. Most of those were relaxed by a learned potential and then loosely by DFT, which in a few left the potential's cell as it was.", "In our tests the cohesive energies of 22 transition metals missed by 0.4 eV per atom on average, and a compound carries its elements' errors in proportion.", "The states at the Fermi level are averaged over about 0.1 eV.", "A label such as Ir1 counts that element's sites, in the structure's order.", "The formation energy is relative to hcp Y (ferromagnetic in r²SCAN, unlike the real metal; the moments lower that metal by about 40 meV per Y atom), fcc Ir and black P (measured enthalpies usually start from red P or else from white P, which lies higher).", "Our list of phases has no other structure of this formula, so none was compared."], "values": {"formation_energy_eV_per_atom": -1.098, "energy_above_hull_meV_per_atom": 54, "cohesive_energy_eV_per_atom": 6.13, "band_gap_eV": 0.0, "states_at_fermi_level_per_eV_per_atom": 0.31, "unenhanced_sommerfeld_coefficient_mJ_per_K2_per_mol_of_atoms": 0.74, "density_g_per_cm3": 11.08, "volume_Å3_per_atom": 16.05, "magnetic_order": "none", "formation_energy_with_spin_orbit_eV_per_atom": -1.083, "band_gap_with_spin_orbit_eV": 0.0, "states_at_fermi_level_with_spin_orbit_per_eV_per_atom": 0.34, "dimensions_of_bonding": 3, "is_polar": false, "nearest_neighbours_Å": {"Ir–P": 2.33, "Y–P": 3.08}, "neighbours": {"Y": "8 P (4 at 3.08 and 4 at 3.11 Å) and 9 Ir (4 at 3.15, 4 at 3.20 and 1 at 3.39 Å) [1 more P at 3.79 Å]", "Ir1": "4 P at 2.45 Å, 4 Ir at 2.91 Å and 4 Y at 3.20 Å [IrP₄ tetrahedron, angles 107 to 114°]", "Ir2": "5 P at 2.33 Å and 5 Y (4 at 3.15 and 1 at 3.39 Å) [distorted IrP₅ square pyramid]", "P1": "4 Ir at 2.33 Å and 4 Y at 3.08 Å", "P2": "5 Ir (1 at 2.33 and 4 at 2.45 Å) and 4 Y at 3.11 Å"}, "lowest_mixture_of_other_formulas": [{"formula": "Y4Ir8P7", "space_group": "P2_1/m", "share_of_atoms": 0.877, "formation_energy_eV_per_atom": -1.161, "structure_is_by_analogy": true}, {"formula": "IrP2", "space_group": "P2_1/c", "share_of_atoms": 0.092, "formation_energy_eV_per_atom": -0.829, "structure_is_from": "the Materials Project"}, {"formula": "YP", "space_group": "Fm-3m", "share_of_atoms": 0.031, "formation_energy_eV_per_atom": -1.872, "structure_is_from": "the Materials Project"}], "energy_above_that_mixture_meV_per_atom": 54}, "structure": {"origin_choice": 2, "cell": {"a": 4.11, "c": 9.501}, "sites": [["Y", "2c", 0.25, 0.25, 0.2579], ["Ir", "2a", 0.75, 0.25, 0], ["Ir", "2c", 0.25, 0.25, 0.6146], ["P", "2b", 0.75, 0.25, 0.5], ["P", "2c", 0.25, 0.25, 0.8593]], "relaxed_in": "r²SCAN", "before_relaxation": {"source": "a calculated one, made by putting other elements into a structure from the Materials Project or the Crystallography Open Database and relaxing it with the learned potential PET-OMat", "space_group": "P4/nmm", "origin_choice": 2, "cell": {"a": 4.123, "c": 9.564}, "sites": [["Y", "2c", 0.25, 0.25, 0.2582], ["Ir", "2a", 0.75, 0.25, 0], ["Ir", "2c", 0.25, 0.25, 0.6153], ["P", "2b", 0.75, 0.25, 0.5], ["P", "2c", 0.25, 0.25, 0.859]]}}, "notes_on_the_results": {"notes": ["Through its 8 P, Y shares faces with 4 Y and 5 Ir, edges with 4 Y and 4 Ir, and corners with 4 Y and 12 Ir. Through its 4 P, Ir1 shares edges with 4 Y and 4 Ir, and corners with 8 Y and 8 Ir (Ir–P–Ir 114 to 123°). Through its 5 P, Ir2 shares faces with 5 Y, edges with 4 Ir, and corners with 4 Y and 8 Ir (Ir–P–Ir 123 to 124°).", "The relaxed crystal is itself among the listed phases, one built by analogy with a form of SmIr₂P₂.", "No lower state came from starting with parallel or opposed spins."]}, "run_times": {"relaxation_and_ground_state": ["The learned potential PET-MAD, first guess at the structure, which DFT may not use (10 atoms): 14 s on 4 vCPUs (AMD EPYC).", "Our DFT code, r²SCAN single point, 10 runs: from 7 s (10 atoms, 196 k-points, light settings) to 27 s (20 atoms, 98 k-points, spin-polarised, light settings) on 4 vCPUs, summing to 2.1 min.", "Our DFT code, r²SCAN single point, 2 runs (20 atoms, spin-polarised, light settings): 13 s (100 k-points) and 16 s (108 k-points) on 16 vCPUs (AMD EPYC).", "Our DFT code, r²SCAN relaxation (10 atoms, 256 k-points, 5 steps): 9 s on 16 vCPUs (AMD EPYC).", "Our DFT code, r²SCAN single point with band energies (10 atoms, 294 k-points, bands at 148 k-points): 6 s on 16 vCPUs (AMD EPYC).", "Our DFT code, r²SCAN single point with density of states (10 atoms, 147 k-points, 1,176-point k-mesh for the density of states): 11 s on 4 vCPUs (AMD EPYC).", "Our DFT code, r²SCAN+SOC single point with density of states (10 atoms, 147 k-points, 1,176-point k-mesh for the density of states): 17 s on 16 vCPUs (AMD EPYC).", "Together these used 26 vCPU-minutes."]}}